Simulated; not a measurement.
{"formula": "CsNaZrCl6", "space_group": "P-31c", "property": "spin–orbit splittings at the band edges", "method": {"name": "r²SCAN with spin–orbit coupling", "program": "dft", "known_error": "In our tests on 11 semiconductors with no atom heavier than tellurium, r²SCAN's split-off energies were typically 5% under the measured ones (in Carrier and Wei, arXiv:cond-mat/0403409), while its gaps are usually too narrow, and its spin splittings have had only one test against measurement (Sakano et al., arXiv:1205.3005)."}, "notes": ["The bands, and so the gap, were made self-consistent with spin–orbit coupling, with no atom moved.", "The crystal has an inversion, which with time reversal keeps every level twofold, so no band's spins are split.", "The remaining notes are on the crystal's structure and ground state.", "The gap of a halide in r²SCAN+rVV10 is typically 25 to 35% too narrow, by our tests."], "structure": {"cell": {"a": 6.884, "c": 14.897}, "sites": [["Cs", "2b", 0, 0, 0], ["Na", "2c", "1/3", "2/3", 0.25], ["Zr", "2d", "2/3", "1/3", 0.25], ["Cl", "12i", 0.0301, 0.3864, 0.653]], "relaxed_in": "r²SCAN+rVV10", "starting_structure": "a calculated one from the Alexandria database"}, "values": {"r²SCAN_gap_without_the_coupling_eV": 4.28, "r²SCAN_gap_with_the_coupling_eV": 4.26, "valence_top_at": "M", "conduction_bottom_at": "Γ", "valence_spin_splitting_meV": 0, "valence_spin_splitting_coefficient_α_eV_Å": 0, "conduction_spin_splitting_meV": 0, "conduction_spin_splitting_coefficient_α_eV_Å": 0}, "ground_state": {"method": "r²SCAN+rVV10", "program": "dft", "energy_above_hull_meV_per_atom": 49, "magnetic_order": "none"}, "notes_on_the_results": {"notes": ["Without the coupling, neither edge is a threefold level that lies clear of the other bands, so no split-off energy is given."]}, "run_times": {"this_property": ["r²SCAN single point, 2 runs (18 atoms): 17 s (75 k-points) and 21 s (32 k-points) on 4 vCPUs (Intel Xeon).", "r²SCAN single point with band energies (18 atoms, 32 k-points, bands at 29 k-points): 22 s on 16 vCPUs (Intel Xeon).", "r²SCAN single point with band energies (18 atoms, 32 k-points, bands at 10 k-points): 25 s on 4 vCPUs (Intel Xeon).", "r²SCAN+SOC single point with band energies (18 atoms, 32 k-points, with a search for the band edges over many further k-points): 24 s on 16 vCPUs (Intel Xeon).", "Together these used 16 vCPU-minutes."]}}